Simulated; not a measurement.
{"material": "amorphous SiO₂/largely crystalline HfO₂ with an oxide layer of 50% Be and 50% Cs", "family": "dipole layers between amorphous silica and largely crystalline hafnia", "design": {"dopant": "Cs", "codopant": "Be", "share": 50}, "added_cations_1e14_per_cm2": {"Be": 3.63, "Cs": 3.63}, "method": "Learned potentials made this structure. NEP89 quenched the two films, and PET-MAD relaxed them, and then, with every mass set to 25 u, melted the middle of the stack at 5000 K, held it at 3200 K for 4.5 ps, cooled it to 1400 K in 9 ps and then to 100 K, and relaxed it. r²SCAN at 500 eV (PAW, Γ point, dipole correction) then relaxed it for up to 12 steps, towards 0.12 eV/Å. Atoms tagged 0 stayed where the potentials put them, and those tagged 2 moved as one body. The undoped stacks' and crystalline oxides' values were calculated beforehand in the DFT code, with the same PAW files. A threshold shift is the vacuum step of a blank, which is the same stack with a layer of HfO₂, less this stack's.", "check_against_measurements": "This method missed its check: for six elements, differences between mean shifts were 0.32 V off, where 0.25 was allowed and predicting no change gives 0.44. That supports a large change's direction, and not its size. The other quantities are unchecked. No measured shift was compared for Be. No measured shift was compared for Cs.", "limits": "There is no silicon channel, gate metal or fixed charge, and the layer was put at the interface by hand. The potentials have no explicit long-range electrostatics. PET-MAD's energies favour large dipoles more than r²SCAN's do, so it probably exaggerates differences between layers. The slab's free faces can set its gap. The melt's height is fixed by an assumed volume for each oxide, which the added thickness mostly repeats.", "note": "This is one small glass. Its step scatters from glass to glass by 0.6 to 1.2 V, depending on the layer, so only the mean of many is a prediction. A state's shares are as the DFT code divides it among the atoms, and another division would give other shares.", "zero_of_the_shifts": "The blank only adds HfO₂ to HfO₂, which should shift nothing, yet its vacuum step lies 0.26 ± 0.05 V from that of the stack with no layer, for an unknown cause. So the zero of these shifts is unsure by about that much, and those from the blank were mostly more negative than the measured ones.", "threshold_shift_of_all_cells_V": {"mean": -1.373, "standard_error": 0.101, "cells": 124, "mean_from_the_stack_with_no_layer": -1.105}, "r2SCAN": {"vacuum_step_hafnia_less_silica_eV": -1.226, "slab_gap_eV": 3.868, "highest_filled_state_shares": {"Si": 0.05, "O": 0.89, "Hf": 0.0, "Cs": 0.05, "Be": 0.0}, "lowest_empty_state_shares": {"Si": 0.0, "O": 0.39, "Hf": 0.61, "Cs": 0.0, "Be": 0.0}, "threshold_shift_V": -0.867, "largest_force_left_eV_per_angstrom": 0.084, "dopants": {"Be": {"effective_coordination_number": 2.99, "oxygen_bond_angstrom": 1.551, "share_of_its_oxygens_on_Si": 0.17, "share_of_its_oxygens_on_Hf": 0.83}, "Cs": {"effective_coordination_number": 5.86, "oxygen_bond_angstrom": 3.018, "share_of_its_oxygens_on_Si": 0.5, "share_of_its_oxygens_on_Hf": 0.55}}, "Si_O_Si_bridges": 45, "oxygens_on_one_Si": 6, "O_O_bonds": 0}, "structure_from_the_learned_potentials": {"cell_angstrom": [10.5, 10.5, 29.0], "elements": "Si O Si Si Si O O O O Si O O Si O O O O O Si O O Si O O Si Si O Si O Si O O O O Si O O Si O Si O O O Si Si O Si Si Si O Si O O O Si O O O O O O O O Si O O O O O Si O O O Hf Hf Hf Hf Hf Hf O Hf O Hf O O O O O Hf Hf O O O O Hf O O O Hf O O O O O Hf O O O O Hf Hf Hf Hf O O O O O O O O Hf O Hf O O O Hf O O O O Hf O O O O Hf O Hf O O Hf O Cs Cs O Cs Cs O Be Be O O O Be Be O", "tags": "11110110001110111110001100100110001001000111100100111100011001000011011112122121111121212221122221111212121121221211221111211221112211222222122211111111111111", "positions_angstrom": [[0.131, 8.675, 11.283], [0.145, 8.146, 12.851], [5.458, 8.654, 10.933], [2.267, 7.367, 9.596], [8.864, 7.868, 6.39], [10.096, 2.213, 11.888], [1.779, 6.131, 10.542], [5.533, 2.681, 6.727], [7.373, 4.471, 6.087], [2.384, 2.802, 8.943], [1.828, 8.864, 14.905], [9.326, 4.094, 10.35], [5.043, 5.638, 11.711], [10.433, 10.126, 8.618], [4.354, 9.561, 10.108], [8.77, 1.24, 9.811], [9.448, 7.939, 10.383], [3.273, 1.64, 9.72], [8.103, 7.547, 9.484], [9.747, 3.645, 5.438], [7.304, 3.575, 8.531], [9.928, 2.061, 5.819], [4.78, 7.309, 11.495], [10.107, 10.195, 11.516], [4.35, 5.27, 8.847], [6.373, 3.944, 7.238], [2.047, 6.573, 13.318], [0.784, 9.171, 7.606], [3.167, 4.187, 8.728], [2.08, 5.546, 12.049], [0.886, 4.431, 12.15], [6.188, 0.344, 5.709], [8.029, 0.079, 7.554], [1.421, 7.861, 8.292], [0.14, 3.498, 11.057], [2.064, 2.247, 7.48], [4.922, 0.519, 8.061], [6.195, 0.762, 12.02], [10.311, 8.581, 6.469], [8.949, 4.845, 6.22], [3.718, 6.763, 8.927], [0.252, 6.81, 15.227], [1.638, 8.571, 10.642], [8.482, 4.584, 9.081], [4.541, 0.627, 9.609], [1.906, 10.106, 6.923], [2.13, 1.106, 6.346], [9.177, 0.994, 11.344], [5.07, 1.144, 6.561], [5.334, 5.141, 7.579], [1.118, 7.655, 14.11], [5.974, 9.625, 12.15], [5.783, 1.177, 10.498], [7.848, 5.968, 9.62], [7.746, 10.481, 5.948], [3.649, 1.097, 5.763], [9.071, 6.394, 5.715], [5.234, 5.05, 10.183], [6.128, 5.412, 12.797], [9.815, 1.931, 7.448], [0.899, 1.515, 5.348], [5.404, 1.585, 13.095], [9.45, 4.824, 7.777], [9.256, 0.728, 8.386], [8.181, 7.773, 7.875], [7.981, 8.925, 5.508], [3.571, 4.988, 12.106], [7.829, 0.939, 12.231], [8.751, 1.072, 5.231], [0.018, 5.539, 16.247], [6.814, 8.337, 10.064], [1.097, 3.025, 9.858], [1.835, 8.914, 19.944], [6.995, 9.098, 23.34], [2.866, 10.189, 16.183], [8.745, 6.514, 22.241], [5.242, 1.263, 22.238], [3.598, 4.988, 19.628], [5.243, 6.512, 22.242], [4.439, 3.233, 16.605], [6.984, 5.111, 19.472], [5.341, 3.873, 19.734], [9.064, 2.17, 18.401], [5.387, 9.031, 19.451], [1.742, 10.393, 23.709], [8.608, 3.824, 19.604], [10.498, 5.106, 21.762], [0.416, 3.14, 18.959], [10.494, 9.101, 23.341], [1.743, 6.513, 22.245], [10.49, 10.355, 21.757], [1.812, 1.006, 19.971], [6.814, 6.885, 18.362], [3.491, 10.35, 21.754], [10.494, 3.849, 23.343], [6.994, 2.376, 21.951], [1.741, 2.699, 23.766], [5.203, 6.38, 20.135], [8.655, 7.655, 17.785], [3.036, 2.542, 14.173], [8.828, 6.292, 20.006], [8.745, 7.95, 23.768], [10.221, 0.62, 18.026], [5.243, 10.391, 23.711], [6.944, 10.42, 19.684], [10.494, 7.631, 21.95], [1.832, 1.335, 16.431], [6.99, 1.374, 18.268], [8.741, 10.392, 23.715], [3.541, 10.163, 19.513], [8.745, 1.263, 22.24], [3.494, 9.099, 23.339], [10.428, 9.96, 19.554], [1.743, 7.953, 23.769], [5.144, 1.048, 20.124], [8.069, 8.523, 16.288], [6.995, 10.349, 21.755], [3.493, 7.625, 21.953], [1.698, 6.032, 20.107], [4.032, 0.717, 17.845], [3.327, 6.13, 18.065], [5.154, 2.454, 18.28], [10.493, 2.383, 21.948], [2.587, 3.064, 15.931], [0.378, 5.93, 17.84], [6.994, 7.626, 21.951], [8.74, 5.141, 23.712], [1.838, 7.475, 18.511], [8.778, 0.955, 20.175], [0.086, 8.435, 18.132], [5.244, 2.699, 23.765], [3.49, 5.098, 21.759], [10.338, 4.948, 19.679], [8.786, 2.864, 16.593], [6.991, 5.1, 21.757], [3.492, 2.376, 21.951], [5.241, 5.14, 23.715], [3.492, 3.847, 23.342], [8.745, 2.7, 23.768], [1.741, 1.265, 22.237], [3.018, 3.204, 18.888], [5.244, 7.95, 23.765], [6.994, 3.847, 23.34], [1.743, 5.142, 23.721], [7.9, 7.377, 13.552], [6.884, 0.425, 15.496], [0.973, 4.327, 15.811], [10.237, 1.226, 14.616], [5.137, 5.991, 15.612], [3.077, 8.882, 17.737], [4.151, 1.487, 13.97], [8.055, 4.181, 16.775], [8.423, 9.092, 19.266], [6.791, 4.192, 17.664], [4.15, 0.227, 14.905], [1.749, 2.365, 19.191], [5.717, 7.548, 19.228], [8.877, 5.5, 16.437]]}, "structure_after_r2SCAN": {"cell_angstrom": [10.5, 10.5, 29.0], "elements": "Si O Si Si Si O O O O Si O O Si O O O O O Si O O Si O O Si Si O Si O Si O O O O Si O O Si O Si O O O Si Si O Si Si Si O Si O O O Si O O O O O O O O Si O O O O O Si O O O Hf Hf Hf Hf Hf Hf O Hf O Hf O O O O O Hf Hf O O O O Hf O O O Hf O O O O O Hf O O O O Hf Hf Hf Hf O O O O O O O O Hf O Hf O O O Hf O O O O Hf O O O O Hf O Hf O O Hf O Cs Cs O Cs Cs O Be Be O O O Be Be O", "tags": "11110110001110111110001100100110001001000111100100111100011001000011011112122121111121212221122221111212121121221211221111211221112211222222122211111111111111", "positions_angstrom": [[0.097, 8.605, 11.25], [0.045, 7.965, 12.764], [5.432, 8.595, 10.912], [2.251, 7.341, 9.588], [8.864, 7.868, 6.39], [10.09, 2.132, 11.902], [1.737, 6.083, 10.487], [5.533, 2.681, 6.727], [7.373, 4.471, 6.087], [2.384, 2.802, 8.943], [1.568, 8.607, 14.888], [9.305, 4.024, 10.349], [5.006, 5.551, 11.673], [10.433, 10.126, 8.618], [4.334, 9.52, 10.091], [8.761, 1.209, 9.818], [9.437, 7.908, 10.315], [3.268, 1.626, 9.712], [8.082, 7.516, 9.465], [9.747, 3.645, 5.438], [7.304, 3.575, 8.531], [9.928, 2.061, 5.819], [4.785, 7.234, 11.486], [10.067, 10.115, 11.516], [4.35, 5.27, 8.847], [6.373, 3.944, 7.238], [2.014, 6.454, 13.267], [0.784, 9.171, 7.606], [3.167, 4.187, 8.728], [2.041, 5.462, 11.979], [0.844, 4.374, 12.117], [6.188, 0.344, 5.709], [8.029, 0.079, 7.554], [1.421, 7.861, 8.292], [0.112, 3.41, 11.052], [2.064, 2.247, 7.48], [4.922, 0.519, 8.061], [6.17, 0.692, 12.01], [10.311, 8.581, 6.469], [8.949, 4.845, 6.22], [3.718, 6.763, 8.927], [0.057, 6.464, 15.041], [1.622, 8.524, 10.651], [8.489, 4.561, 9.083], [4.522, 0.596, 9.605], [1.906, 10.106, 6.923], [2.13, 1.106, 6.346], [9.154, 0.933, 11.35], [5.07, 1.144, 6.561], [5.334, 5.141, 7.579], [0.952, 7.41, 14.034], [5.959, 9.551, 12.127], [5.765, 1.13, 10.498], [7.857, 5.938, 9.633], [7.746, 10.481, 5.948], [3.649, 1.097, 5.763], [9.071, 6.394, 5.715], [5.252, 5.013, 10.151], [6.055, 5.224, 12.762], [9.815, 1.931, 7.448], [0.899, 1.515, 5.348], [5.338, 1.447, 13.107], [9.45, 4.824, 7.777], [9.256, 0.728, 8.386], [8.181, 7.773, 7.875], [7.981, 8.925, 5.508], [3.526, 4.898, 12.006], [7.798, 0.87, 12.223], [8.751, 1.072, 5.231], [-0.205, 5.136, 15.99], [6.778, 8.284, 10.032], [1.083, 2.984, 9.847], [1.644, 8.399, 19.736], [6.784, 8.573, 23.085], [2.731, 9.891, 16.041], [8.534, 5.989, 21.986], [5.031, 0.738, 21.984], [3.376, 4.498, 19.367], [5.032, 5.987, 21.987], [4.278, 2.779, 16.365], [6.783, 4.621, 19.227], [5.136, 3.396, 19.482], [8.861, 1.702, 18.167], [5.193, 8.532, 19.2], [1.53, 9.868, 23.454], [8.411, 3.341, 19.369], [10.287, 4.581, 21.507], [0.228, 2.659, 18.737], [10.283, 8.576, 23.086], [1.532, 5.988, 21.99], [10.279, 9.83, 21.502], [1.616, 0.506, 19.694], [6.625, 6.403, 18.135], [3.28, 9.825, 21.5], [10.283, 3.324, 23.088], [6.784, 1.85, 21.696], [1.53, 2.174, 23.511], [4.975, 5.89, 19.872], [8.479, 7.16, 17.574], [2.844, 2.215, 13.952], [8.621, 5.795, 19.762], [8.534, 7.425, 23.513], [10.029, 0.152, 17.778], [5.032, 9.866, 23.456], [6.74, 9.922, 19.434], [10.284, 7.106, 21.696], [1.682, 1.031, 16.284], [6.799, 0.887, 18.03], [8.53, 9.867, 23.46], [3.347, 9.656, 19.29], [8.534, 0.738, 21.985], [3.283, 8.574, 23.084], [10.226, 9.49, 19.304], [1.532, 7.428, 23.514], [4.95, 0.544, 19.885], [7.898, 8.053, 16.09], [6.784, 9.824, 21.5], [3.282, 7.1, 21.698], [1.492, 5.536, 19.85], [3.889, 0.235, 17.626], [3.078, 5.622, 17.791], [4.982, 1.995, 18.03], [10.282, 1.858, 21.693], [2.41, 2.738, 15.704], [0.099, 5.499, 17.597], [6.783, 7.1, 21.697], [8.529, 4.616, 23.457], [1.632, 7.022, 18.264], [8.575, 0.457, 19.922], [-0.112, 7.977, 17.909], [5.032, 2.174, 23.51], [3.279, 4.573, 21.504], [10.14, 4.463, 19.433], [8.625, 2.39, 16.357], [6.78, 4.574, 21.502], [3.282, 1.851, 21.696], [5.03, 4.615, 23.46], [3.281, 3.322, 23.087], [8.534, 2.175, 23.513], [1.53, 0.74, 21.982], [2.829, 2.707, 18.625], [5.033, 7.425, 23.51], [6.783, 3.322, 23.085], [1.532, 4.617, 23.467], [7.862, 7.083, 13.388], [6.66, -0.079, 15.316], [0.789, 3.973, 15.554], [10.048, 0.591, 14.566], [5.04, 5.622, 15.461], [2.871, 8.444, 17.525], [4.007, 1.205, 13.836], [7.876, 3.698, 16.497], [8.222, 8.601, 19.031], [6.632, 3.702, 17.426], [3.936, -0.122, 14.664], [1.555, 1.856, 18.88], [5.512, 7.052, 18.981], [8.659, 5.035, 16.123]]}, "run_times": ["melt and quench of 2 cells with the learned potential PET-MAD, 64 runs (158 atoms): 2,095 to 4,221 s each on 4 vCPUs (AMD EPYC, Intel Xeon).", "r²SCAN relaxation, 125 runs (158 atoms): 93 to 1,151 s each on 16 vCPUs (AMD EPYC, Intel Xeon).", "HSE06 single point, 4 runs (158 atoms): 336 to 896 s each on 16 vCPUs (AMD EPYC, Intel Xeon)."]}